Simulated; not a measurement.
{"formula": "RbPt2S3", "space_group": "R-3m", "property": "elastic stiffness", "method": {"name": "r²SCAN, from the stresses under strains of about 1% with the atoms relaxed, at 0 K", "program": "dft", "known_error": "In our tests of r²SCAN on semiconductors and insulators without moments, the bulk modulus was typically 6% from the measured one (167 crystals), and the shear modulus 4%, mostly too high (57)."}, "notes": ["The constants are the independent ones, in Voigt's notation, with x along a and y in the plane of a and b.", "The first three moduli are a polycrystal's, as Hill's means of Reuss's and Voigt's bounds, and they give the sound speeds and the Debye temperature. The hydrostatic bulk modulus is a single crystal's, in the limit of zero pressure. The minimum conductivity is Cahill's estimate of what vibrations alone would carry in the same solid fully disordered, at high temperature, and isn't the crystal's.", "An elastically stable crystal can still have unstable vibrations.", "The values leave out spin–orbit coupling.", "The remaining notes are on the crystal's structure and ground state.", "The gap in r²SCAN is typically 20 to 30% too narrow, by our tests.", "With spin–orbit coupling a gap in r²SCAN is usually too narrow, so it needn't be nearer the real one than the gap without."], "caution": "Some of these results are doubtful; see the notes after them.", "structure": {"cell": {"a": 7.096, "c": 20.192}, "sites": [["Rb", "6c", 0, 0, 0.194], ["Pt", "3a", 0, 0, 0], ["Pt", "9e", 0.5, 0, 0], ["S", "18h", 0.1628, 0.8372, 0.6086]], "relaxed_in": "r²SCAN", "starting_structure": "a calculated one from the Materials Cloud three-dimensional crystals database, as copied in the data set Massive Atomic Diversity"}, "values": {"bulk_modulus_GPa": 36.1, "shear_modulus_GPa": 17.1, "young_modulus_GPa": 44.2, "poisson_ratio": 0.3, "elastically_stable": true, "elastic_constants_GPa": {"C11": 97.5, "C12": 32.9, "C13": 17.2, "C33": 37.6, "C44": 8.0, "C14": -1.8}, "density_g_per_cm3": 6.47, "hydrostatic_bulk_modulus_GPa": 31.5, "bulk_modulus_bounds_GPa": [31.5, 40.8], "shear_modulus_bounds_GPa": [13.5, 20.7], "universal_anisotropy_index": 3.0, "bulk_over_shear_modulus": 2.12, "young_moduli_along_x_y_z_GPa": [82.0, 82.0, 33.1], "linear_compressibilities_along_x_y_z_per_TPa": [4.73, 4.73, 22.3], "longitudinal_sound_speed_km_per_s": 3.02, "transverse_sound_speed_km_per_s": 1.62, "mean_sound_speed_km_per_s": 1.81, "debye_temperature_K": 186, "minimum_lattice_thermal_conductivity_W_per_m_K": 0.41}, "ground_state": {"method": "r²SCAN", "program": "dft", "energy_above_hull_meV_per_atom": 0, "magnetic_order": "none"}, "notes_on_the_results": {"notes": ["The crystal is so anisotropic that its polycrystal's shear modulus, and what follows from that, is only a rough guide."]}, "run_times": {"this_property": ["r²SCAN relaxation in a fixed cell for the elastic constants, 5 runs (12 atoms, 4×4×4 k-mesh): from 9 s (2 steps) to 51 s (3 steps) on 4 vCPUs, summing to 2.3 min."]}}